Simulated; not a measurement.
{"material": "amorphous SiO₂/largely crystalline HfO₂ with an oxide layer of 75% Zr and 25% Al", "family": "dipole layers between amorphous silica and largely crystalline hafnia", "design": {"dopant": "Zr", "codopant": "Al", "share": 25}, "added_cations_1e14_per_cm2": {"Al": 1.81, "Zr": 5.44}, "method": "Learned potentials made this structure. NEP89 quenched the two films, and PET-MAD relaxed them, and then, with every mass set to 25 u, melted the middle of the stack at 5000 K, held it at 3200 K for 4.5 ps, cooled it to 1400 K in 9 ps and then to 100 K, and relaxed it. r²SCAN at 500 eV (PAW, Γ point, dipole correction) then relaxed it for up to 12 steps, towards 0.12 eV/Å. Atoms tagged 0 stayed where the potentials put them, and those tagged 2 moved as one body. The undoped stacks' and crystalline oxides' values were calculated beforehand in the DFT code, with the same PAW files. A threshold shift is the vacuum step of a blank, which is the same stack with a layer of HfO₂, less this stack's.", "check_against_measurements": "This method missed its check: for six elements, differences between mean shifts were 0.32 V off, where 0.25 was allowed and predicting no change gives 0.44. That supports a large change's direction, and not its size. The other quantities are unchecked. Measured with Al alone, in other stacks: +40 mV for each 10¹⁴/cm² (Suarez-Segovia et al., IEEE Electron Device Letters), and +0.12 V for 0.56 nm of its oxide (Zheng et al., IEEE Transactions on Electron Devices, 2022). No measured shift was compared for Zr.", "limits": "There is no silicon channel, gate metal or fixed charge, and the layer was put at the interface by hand. The potentials have no explicit long-range electrostatics. PET-MAD's energies favour large dipoles more than r²SCAN's do, so it probably exaggerates differences between layers. The slab's free faces can set its gap. The melt's height is fixed by an assumed volume for each oxide, which the added thickness mostly repeats.", "note": "This is one small glass. Its step scatters from glass to glass by 0.6 to 1.2 V, depending on the layer, so only the mean of many is a prediction. A state's shares are as the DFT code divides it among the atoms, and another division would give other shares.", "zero_of_the_shifts": "The blank only adds HfO₂ to HfO₂, which should shift nothing, yet its vacuum step lies 0.26 ± 0.05 V from that of the stack with no layer, for an unknown cause. So the zero of these shifts is unsure by about that much, and those from the blank were mostly more negative than the measured ones. This layer's mean shift is negative from the blank and positive from the stack with no layer, so the calculation doesn't show which way it moves a threshold.", "threshold_shift_of_all_cells_V": {"mean": -0.049, "standard_error": 0.066, "cells": 128, "mean_from_the_stack_with_no_layer": 0.216}, "r2SCAN": {"vacuum_step_hafnia_less_silica_eV": -1.818, "slab_gap_eV": 4.32, "highest_filled_state_shares": {"Si": 0.01, "O": 0.95, "Hf": 0.02, "Zr": 0.02, "Al": 0.0}, "lowest_empty_state_shares": {"Si": 0.0, "O": 0.4, "Hf": 0.6, "Zr": 0.0, "Al": 0.0}, "threshold_shift_V": -0.204, "largest_force_left_eV_per_angstrom": 0.112, "dopants": {"Al": {"effective_coordination_number": 4.23, "oxygen_bond_angstrom": 1.802, "share_of_its_oxygens_on_Si": 0.22, "share_of_its_oxygens_on_Hf": 0.44}, "Zr": {"effective_coordination_number": 4.49, "oxygen_bond_angstrom": 2.039, "share_of_its_oxygens_on_Si": 0.39, "share_of_its_oxygens_on_Hf": 0.39}}, "Si_O_Si_bridges": 42, "oxygens_on_one_Si": 12, "O_O_bonds": 0}, "structure_from_the_learned_potentials": {"cell_angstrom": [10.5, 10.5, 29.0], "elements": "Si O Si O Si O Si Si O O O Si O Si O O O Si O O O O Si O Si O O O O Si O O O O O O Si Si Si Si Si O O O O O Si O O O O O O O O O Si O O O Si Si O O O Si O Si O O Si Si O O Hf Hf O O Hf O Hf O O O O Hf Hf O Hf O Hf O O Hf O O O O O Hf O Hf O O O O Hf O O O O Hf O O Hf O O Hf Hf O O Hf O Hf Hf O Hf O O O Hf O O O Hf O O O O O O Hf Hf O O Zr Al O O O O Zr O Al Zr O Zr O O O Zr O Zr O O O O", "tags": "01010000111111011111110110011001001011101000011110000010000101001101001012122112212112211222111221112121111122121111221112221212122122122212122211111111111111111111111", "positions_angstrom": [[3.743, 9.258, 7.277], [5.251, 3.707, 10.798], [0.996, 9.025, 6.435], [4.177, 10.118, 15.142], [5.669, 6.847, 7.443], [3.729, 0.395, 7.49], [1.188, 6.043, 6.116], [9.689, 3.949, 5.884], [2.034, 0.41, 12.611], [1.772, 7.999, 12.88], [10.04, 3.519, 12.222], [8.706, 1.015, 9.35], [1.617, 7.005, 9.8], [1.933, 5.469, 10.199], [6.398, 7.084, 8.868], [5.604, 8.409, 17.002], [4.816, 8.392, 20.034], [0.662, 3.811, 13.327], [0.472, 4.748, 9.91], [8.801, 10.114, 10.157], [5.585, 5.207, 12.898], [3.11, 2.166, 10.742], [3.985, 4.706, 6.237], [8.683, 1.62, 13.454], [2.881, 1.804, 12.324], [5.349, 4.508, 5.312], [6.988, 3.467, 7.145], [8.782, 2.087, 10.569], [3.958, 9.256, 12.276], [10.188, 5.199, 8.55], [9.614, 4.097, 7.512], [2.726, 7.995, 16.392], [8.946, 6.193, 8.835], [3.477, 3.138, 6.476], [2.525, 5.662, 11.703], [4.702, 2.614, 8.557], [6.343, 4.486, 11.677], [6.202, 6.909, 17.034], [4.015, 3.247, 9.897], [4.295, 1.884, 7.173], [8.735, 2.566, 12.108], [2.595, 9.152, 6.128], [4.532, 5.652, 7.488], [8.241, 4.316, 5.179], [0.747, 9.041, 8.046], [3.04, 4.502, 9.503], [2.074, 6.388, 13.086], [8.033, 7.824, 10.833], [0.79, 5.433, 13.487], [8.18, 1.117, 6.141], [0.695, 7.567, 5.769], [9.844, 1.242, 8.15], [0.072, 10.287, 5.947], [0.232, 5.026, 5.298], [1.673, 9.412, 10.613], [2.716, 5.594, 5.712], [6.854, 4.629, 5.994], [5.634, 1.477, 6.36], [7.288, 1.22, 8.552], [7.396, 3.45, 12.369], [9.772, 1.103, 6.499], [8.151, 9.325, 11.466], [5.046, 8.304, 6.94], [3.22, 8.6, 8.67], [7.228, 5.395, 10.689], [7.677, 6.651, 9.791], [6.85, 6.189, 6.504], [1.733, 8.516, 9.273], [0.929, 5.877, 7.727], [10.278, 2.436, 5.7], [2.352, 9.356, 12.095], [7.044, 1.832, 7.056], [5.194, 0.265, 17.797], [3.026, 3.072, 21.808], [3.543, 1.456, 18.397], [1.777, 6.564, 23.394], [5.88, 4.819, 23.818], [2.038, 4.832, 20.072], [0.982, 10.038, 19.819], [0.63, 4.815, 23.821], [1.778, 3.067, 23.394], [2.038, 1.304, 19.816], [8.275, 3.066, 21.809], [4.747, 1.227, 20.147], [10.034, 1.325, 20.191], [9.689, 8.314, 22.29], [7.027, 3.067, 23.395], [8.881, 8.679, 16.209], [1.016, 3.096, 19.918], [0.633, 8.315, 23.815], [4.44, 8.319, 22.29], [5.554, 10.068, 22.005], [2.378, 3.227, 18.258], [3.671, 4.757, 18.606], [10.33, 3.018, 18.226], [0.632, 1.317, 23.817], [8.274, 6.57, 21.808], [7.287, 1.281, 19.975], [1.322, 5.031, 16.303], [3.508, 8.165, 18.392], [3.073, 4.82, 23.767], [6.385, 6.626, 20.008], [0.303, 6.563, 22.005], [4.919, 3.084, 18.335], [7.352, 8.321, 19.743], [10.076, 8.347, 20.18], [6.214, 10.134, 19.593], [7.689, 10.132, 18.149], [0.305, 3.067, 22.004], [3.024, 10.066, 21.807], [0.099, 3.09, 14.675], [9.69, 4.815, 22.291], [10.022, 4.755, 20.142], [4.362, 1.608, 12.973], [8.826, 1.277, 18.471], [8.989, 9.309, 12.866], [8.324, 1.32, 23.766], [1.776, 10.065, 23.392], [8.947, 8.432, 18.203], [10.3, 10.087, 18.23], [6.747, 10.257, 14.88], [9.69, 1.317, 22.291], [5.882, 1.317, 23.82], [7.026, 6.568, 23.393], [6.316, 3.069, 19.775], [3.074, 8.317, 23.765], [0.923, 6.546, 19.783], [3.074, 1.319, 23.76], [2.498, 6.429, 18.279], [8.321, 4.818, 23.763], [4.44, 4.818, 22.291], [7.344, 4.917, 19.75], [8.325, 8.318, 23.767], [8.274, 10.068, 21.809], [8.876, 4.82, 18.297], [5.554, 3.067, 22.006], [3.025, 6.567, 21.808], [5.883, 8.32, 23.817], [6.35, 3.334, 15.172], [0.301, 10.066, 22.005], [7.61, 6.649, 17.821], [4.442, 1.317, 22.289], [7.028, 10.067, 23.396], [5.553, 6.569, 22.003], [6.72, 10.002, 11.876], [5.312, 10.38, 13.23], [2.602, 6.21, 16.078], [2.65, 10.003, 18.087], [3.918, 5.03, 16.496], [0.558, 10.078, 15.034], [10.104, 6.584, 18.278], [0.964, 3.19, 16.514], [6.237, 6.244, 15.602], [5.624, 9.999, 16.218], [9.037, 10.033, 14.768], [5.174, 6.406, 18.269], [2.259, 10.031, 15.918], [4.87, 4.847, 20.252], [3.125, 6.148, 14.316], [2.052, 8.293, 19.825], [8.294, 2.875, 15.207], [8.896, 1.321, 16.284], [5.142, 4.834, 14.797], [7.742, 3.012, 18.278], [2.089, 3.064, 13.016], [2.348, 1.524, 16.477], [9.02, 4.323, 16.356]]}, "structure_after_r2SCAN": {"cell_angstrom": [10.5, 10.5, 29.0], "elements": "Si O Si O Si O Si Si O O O Si O Si O O O Si O O O O Si O Si O O O O Si O O O O O O Si Si Si Si Si O O O O O Si O O O O O O O O O Si O O O Si Si O O O Si O Si O O Si Si O O Hf Hf O O Hf O Hf O O O O Hf Hf O Hf O Hf O O Hf O O O O O Hf O Hf O O O O Hf O O O O Hf O O Hf O O Hf Hf O O Hf O Hf Hf O Hf O O O Hf O O O Hf O O O O O O Hf Hf O O Zr Al O O O O Zr O Al Zr O Zr O O O Zr O Zr O O O O", "tags": "01010000111111011111110110011001001011101000011110000010000101001101001012122112212112211222111221112121111122121111221112221212122122122212122211111111111111111111111", "positions_angstrom": [[3.743, 9.258, 7.277], [5.216, 3.68, 10.793], [0.996, 9.025, 6.435], [4.144, 10.241, 14.935], [5.669, 6.847, 7.443], [3.729, 0.395, 7.49], [1.188, 6.043, 6.116], [9.689, 3.949, 5.884], [2.005, 0.474, 12.564], [1.732, 8.075, 12.782], [9.993, 3.562, 12.067], [8.703, 0.989, 9.316], [1.582, 7.043, 9.79], [1.946, 5.505, 10.134], [6.398, 7.084, 8.868], [5.534, 8.614, 16.821], [4.722, 8.575, 19.8], [0.602, 3.894, 13.167], [0.493, 4.759, 9.898], [8.816, 10.075, 10.081], [5.561, 5.313, 12.764], [3.024, 2.203, 10.649], [3.985, 4.706, 6.237], [8.675, 1.642, 13.346], [2.834, 1.87, 12.236], [5.349, 4.508, 5.312], [6.988, 3.467, 7.145], [8.733, 2.072, 10.515], [3.925, 9.327, 12.14], [10.188, 5.199, 8.55], [9.614, 4.097, 7.512], [2.648, 8.149, 16.161], [8.946, 6.193, 8.835], [3.477, 3.138, 6.476], [2.586, 5.721, 11.616], [4.702, 2.614, 8.557], [6.319, 4.496, 11.619], [6.106, 7.107, 16.814], [3.986, 3.269, 9.857], [4.295, 1.884, 7.173], [8.706, 2.59, 12.021], [2.595, 9.152, 6.128], [4.532, 5.652, 7.488], [8.241, 4.316, 5.179], [0.747, 9.041, 8.046], [3.051, 4.539, 9.435], [2.034, 6.464, 12.947], [7.999, 7.798, 10.826], [0.731, 5.516, 13.277], [8.18, 1.117, 6.141], [0.695, 7.567, 5.769], [9.844, 1.242, 8.15], [0.072, 10.287, 5.947], [0.232, 5.026, 5.298], [1.63, 9.495, 10.551], [2.716, 5.594, 5.712], [6.854, 4.629, 5.994], [5.634, 1.477, 6.36], [7.288, 1.22, 8.552], [7.375, 3.482, 12.366], [9.772, 1.103, 6.499], [8.121, 9.323, 11.378], [5.046, 8.304, 6.94], [3.22, 8.6, 8.67], [7.236, 5.336, 10.612], [7.672, 6.632, 9.771], [6.85, 6.189, 6.504], [1.728, 8.543, 9.259], [0.929, 5.877, 7.727], [10.278, 2.436, 5.7], [2.32, 9.43, 12.017], [7.044, 1.832, 7.056], [5.139, 0.483, 17.567], [2.95, 3.254, 21.554], [3.475, 1.625, 18.171], [1.701, 6.746, 23.14], [5.804, 5.0, 23.564], [1.956, 5.01, 19.841], [0.907, 10.21, 19.579], [0.555, 4.996, 23.567], [1.702, 3.248, 23.14], [1.952, 1.466, 19.576], [8.199, 3.247, 21.554], [4.658, 1.389, 19.915], [9.959, 1.515, 19.948], [9.613, 8.496, 22.036], [6.951, 3.248, 23.141], [8.794, 8.824, 16.018], [0.927, 3.267, 19.673], [0.557, 8.496, 23.561], [4.364, 8.5, 22.036], [5.478, 10.25, 21.751], [2.306, 3.38, 18.049], [3.589, 4.917, 18.393], [10.247, 3.194, 17.966], [0.556, 1.498, 23.563], [8.198, 6.751, 21.554], [7.2, 1.462, 19.74], [1.226, 5.14, 16.085], [3.425, 8.321, 18.164], [2.998, 5.001, 23.512], [6.31, 6.803, 19.761], [0.227, 6.744, 21.751], [4.842, 3.259, 18.122], [7.265, 8.502, 19.528], [9.995, 8.522, 19.934], [6.13, 10.312, 19.359], [7.608, 10.304, 17.926], [0.229, 3.248, 21.75], [2.948, 10.247, 21.553], [0.003, 3.216, 14.513], [9.614, 4.996, 22.037], [9.945, 4.928, 19.887], [4.328, 1.704, 12.848], [8.737, 1.456, 18.236], [8.959, 9.346, 12.766], [8.248, 1.502, 23.512], [1.7, 10.246, 23.138], [8.864, 8.608, 17.981], [10.224, 10.272, 17.999], [6.7, 10.435, 14.697], [9.614, 1.499, 22.036], [5.806, 1.498, 23.566], [6.95, 6.749, 23.139], [6.251, 3.258, 19.537], [2.998, 8.498, 23.511], [0.827, 6.708, 19.534], [2.998, 1.5, 23.506], [2.39, 6.584, 18.014], [8.245, 4.999, 23.509], [4.364, 4.999, 22.037], [7.278, 5.103, 19.5], [8.249, 8.499, 23.512], [8.198, 10.25, 21.555], [8.791, 5.004, 18.025], [5.478, 3.249, 21.752], [2.949, 6.749, 21.554], [5.807, 8.501, 23.563], [6.213, 3.465, 15.052], [0.225, 10.247, 21.75], [7.504, 6.834, 17.607], [4.366, 1.498, 22.035], [6.952, 10.248, 23.141], [5.477, 6.75, 21.749], [6.697, 10.038, 11.726], [5.285, 10.47, 13.062], [2.492, 6.348, 15.938], [2.597, 10.164, 17.846], [3.818, 5.158, 16.329], [0.489, 10.262, 14.862], [10.017, 6.756, 18.029], [0.942, 3.285, 16.301], [6.106, 6.444, 15.382], [5.577, 10.191, 16.028], [8.98, 10.187, 14.592], [5.065, 6.598, 18.033], [2.216, 10.178, 15.683], [4.812, 5.037, 20.014], [3.062, 6.23, 14.185], [1.961, 8.451, 19.578], [8.164, 3.04, 15.005], [8.798, 1.51, 16.093], [5.032, 4.975, 14.645], [7.664, 3.192, 18.054], [2.038, 3.135, 12.917], [2.338, 1.679, 16.241], [8.837, 4.534, 16.093]]}, "run_times": ["melt and quench of 2 cells with the learned potential PET-MAD, 64 runs (167 atoms): 2,811 to 7,148 s each on 4 vCPUs (AMD EPYC, Intel Xeon).", "r²SCAN relaxation, 128 runs (167 atoms): 130 to 963 s each on 16 vCPUs (AMD EPYC, Intel Xeon).", "HSE06 single point, 4 runs (167 atoms): 444 to 1,041 s each on 16 vCPUs (AMD EPYC, Intel Xeon)."]}